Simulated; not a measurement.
{"formula": "Ga2GeO5", "space_group": "Pnnm", "property": "core-level binding energy in X-ray photoemission", "of": {"line": "Ge 3d5/2"}, "method": {"name": "HSE06 without the valence electrons' spin–orbit coupling, with a core electron taken out of one atom in a supercell of 64 atoms, and the valence electrons relaxed (ΔSCF)", "program": "dft", "known_error": "In our tests without moments, this calculation in HSE06 put 15 measured lines of elements past Ti too low by 0.4 to 2.8 eV, so only differences between one element's crystals should be set against measurements."}, "notes": ["The hole leaves the supercell charged. The DFT code adds 0.69 eV for its periodic images, with the electrons' permittivity of 3.3 that it gives in r²SCAN.", "Counted from the valence band's top, an energy tells as much of that top as of the atom's charge, and a spectrum that is counted from the Fermi level would lie higher.", "The energies are the calculation's own, with no measured line to set their scale. In the supercell, the DFT code's search for a lower state of the electrons was off. Satellites, vibrations and surfaces are left out.", "The remaining notes are on the crystal's structure and ground state.", "The gap in r²SCAN is typically 20 to 30% too narrow, by our tests."], "structure": {"cell": {"a": 8.12, "b": 8.286, "c": 5.842}, "sites": [["Ga", "4e", 0, 0, 0.2437], ["Ga", "4g", 0.1304, 0.3601, 0], ["Ge", "4g", 0.2464, 0.7511, 0], ["O", "4g", 0.0741, 0.1367, 0], ["O", "4g", 0.1003, 0.5983, 0], ["O", "4g", 0.4309, 0.638, 0], ["O", "8h", 0.2289, 0.8732, 0.2439]], "relaxed_in": "r²SCAN", "starting_structure": "a calculated one from the Materials Cloud three-dimensional crystals database, as copied in the data set Massive Atomic Diversity"}, "values": {"binding_energy_from_the_valence_band_top_eV": 28.54, "counted_from": "the valence band's top"}, "ground_state": {"method": "r²SCAN", "program": "dft", "energy_above_hull_meV_per_atom": 14, "magnetic_order": "none"}, "notes_on_the_results": {"notes": ["The same calculation in plain r²SCAN gives 30.20 eV. Part of that difference is the core's own, and alike in all of the element's crystals."]}, "run_times": {"this_property": ["HSE06 single point (32 atoms, 8 k-points): 51 s on 16 vCPUs (AMD EPYC).", "r²SCAN DFPT permittivity and Born charges with their ground state (32 atoms, 24 k-points, 96-point k-mesh for the field's response in a reduced basis): 7.3 min on 16 vCPUs (Intel Xeon).", "pydefect, image-charge correction: 1 s on 4 vCPUs (Intel Xeon).", "HSE06 ΔSCF core-level binding energy from a ground state and a spin-polarised core-hole run (64 atoms, 4 k-points): 10 min on 16 vCPUs (AMD EPYC).", "r²SCAN single point (32 atoms, 8 k-points): 7 s on 4 vCPUs (AMD EPYC).", "r²SCAN ΔSCF core-level binding energy from a ground state and a spin-polarised core-hole run (64 atoms, 4 k-points): 30 s on 16 vCPUs (AMD EPYC).", "Together these used 5.0 vCPU-hours."]}}